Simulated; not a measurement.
{"formula": "Ca2LaMoO6", "space_group": "P2_1/c", "property": "relaxed structure and formation energy", "method": {"name": "r²SCAN+U (U = 2.7 eV on Mo)", "program": "dft", "known_error": "On oxides and halides with a U in our tests, it missed measured formation enthalpies by 0.03 eV per atom and volumes by 1% on average. Its competing phases and elements may have used any of our builds. Put on one zero, their energies agreed within 0.13 meV per atom in nine of ten, but about one magnetic run in fifty ended in another state."}, "notes": ["A learned potential took the relaxation's first steps, and DFT finished it. No distortion of lower symmetry was looked for, except any that an order of spins or orbitals brings, so the crystal may be unstable against one.", "The hull is built from a list of measured and predicted phases of these elements, in the same method. Most of those were relaxed by a learned potential and then loosely by DFT, which in a few left the potential's cell as it was.", "The energies of the metals with a U, and of O₂, F₂ and Cl₂, each have a shift that is fitted to measured formation enthalpies.", "A label such as O1 counts that element's sites, in the structure's order.", "The formation energy is relative to fcc Ca, double hcp La, Mo's fitted energy and O₂'s fitted energy.", "Our list of phases has no other structure of this formula, so none was compared.", "The gap in r²SCAN+U may be too narrow, but a U on Mo or W can also open a gap in a crystal that is really a metal.", "r²SCAN+U can choose the wrong magnetic order, or give one to a crystal that really has none.", "A U can give moments to a compound with one d electron that really has none, as it does the metal SrVO₃, and VO₂, whose ions really pair."], "caution": "Some of these results are doubtful; see the notes after them.", "structure": {"cell": {"a": 5.608, "b": 5.982, "c": 9.962, "beta": 124.36}, "sites": [["Ca", "4e", 0.2282, 0.0523, 0.7378], ["La", "2a", 0, 0, 0], ["Mo", "2d", 0.5, 0, 0.5], ["O", "4e", 0.1694, 0.1598, 0.4568], ["O", "4e", 0.2492, 0.7198, 0.4148], ["O", "4e", 0.3999, 0.077, 0.2755]], "relaxed_in": "r²SCAN+U (U = 2.7 eV on Mo)", "before_relaxation": {"source": "a calculated one from the Alexandria database", "space_group": "P2_1/c", "cell": {"a": 5.705, "b": 5.999, "c": 10.059, "beta": 124.1}, "sites": [["Ca", "4e", 0.2284, 0.0475, 0.7328], ["La", "2a", 0, 0, 0], ["Mo", "2d", 0.5, 0, 0.5], ["O", "4e", 0.1527, 0.1678, 0.4543], ["O", "4e", 0.2684, 0.7267, 0.4222], ["O", "4e", 0.3896, 0.0741, 0.2719]]}}, "values": {"formation_energy_eV_per_atom": -2.986, "energy_above_hull_meV_per_atom": 85, "band_gap_eV": 0.97, "gap_is_direct": false, "least_direct_gap_eV": 1.26, "density_g_per_cm3": 4.95, "volume_Å3_per_atom": 13.79, "magnetic_order": "ferromagnetic", "kind_of_order_is_decided_in_this_method": false, "net_moment_μB_per_formula_unit": 1.0, "dimensions_of_bonding": 3, "is_polar": false, "nearest_neighbours_Å": {"Mo–O": 1.91, "Ca–O": 2.3, "La–O": 2.39}, "neighbours": {"Ca": "8 O at 2.30 to 3.18 Å [1 more O at 3.53 Å]", "La": "6 O (2 at 2.39, 2 at 2.40 and 2 at 2.41 Å) [LaO₆ octahedron, angles 80 to 100°]", "Mo": "6 O (2 at 1.91, 2 at 2.03 and 2 at 2.04 Å) [MoO₆ octahedron]", "O1": "1 Mo at 1.91 Å, 3 Ca (1 at 2.34, 1 at 2.71 and 1 at 2.94 Å) and 1 La at 2.39 Å", "O2": "1 Mo at 2.04 Å, 3 Ca (1 at 2.35, 1 at 2.60 and 1 at 3.18 Å) and 1 La at 2.40 Å", "O3": "1 Mo at 2.03 Å, 2 Ca at 2.30 and 2.36 Å and 1 La at 2.41 Å"}, "shortest_distances_of_other_pairs_Å": {"Ca–La": 3.32, "Ca–Mo": 3.39, "Ca–Ca": 3.96}, "lowest_mixture_of_other_formulas": [{"formula": "Ca3MoO6", "space_group": "R-3", "share_of_atoms": 0.5, "formation_energy_eV_per_atom": -2.917, "structure_is_from": "Alexandria"}, {"formula": "La5Mo2O12", "space_group": "C2", "share_of_atoms": 0.317, "formation_energy_eV_per_atom": -3.273, "structure_is_by_analogy": true}, {"formula": "CaO", "space_group": "Fm-3m", "share_of_atoms": 0.1, "formation_energy_eV_per_atom": -3.293, "structure_is_from": "the Materials Project"}, {"formula": "LaMoO3", "space_group": "Pnma", "share_of_atoms": 0.083, "formation_energy_eV_per_atom": -2.956, "structure_is_by_analogy": true}], "energy_above_that_mixture_meV_per_atom": 85}, "notes_on_the_results": {"notes": ["Another state ties with parallel spins, which are shown by convention.", "Through its 8 O, Ca shares faces with 1 La and 1 Mo, edges with 4 Ca, 2 La and 2 Mo, and corners with 6 Ca, 1 La and 1 Mo. Through its 6 O, La shares faces with 2 Ca, edges with 4 Ca, and corners with 2 Ca and 6 Mo. Through its 6 O, Mo shares faces with 2 Ca, edges with 4 Ca, and corners with 2 Ca and 6 La.", "The magnetic order is undecided, since the lowest states are too close to rank with confidence.", "The gap depends on the order: in r²SCAN+U and on the same k-points, another state, with opposed spins and no net moment, has a gap that is 0.37 eV wider.", "Occupations of the d shells' natural orbitals, out of 1 for each spin, with U = 2.7 eV on Mo: Mo, majority 0.98, 0.41, 0.38, 0.33, 0.32 and minority 0.39, 0.38, 0.28, 0.27, 0.22.", "The electrons with a U may settle in several states, and this is the lowest that a search found in this cell.", "The band gap is indirect, from the zone-boundary point k = (0.5, 0, −1) to Γ. Both edges of the gap belong to the majority spin. The least direct gap within one spin lies at a point near k = (0.02, 0, 0.35). Here k is in the reciprocal axes of the conventional cell."]}, "run_times": {"relaxation_and_ground_state": ["The learned potential PET-MAD, first guess at the structure, which DFT may not use (20 atoms): 15 s on 4 vCPUs (AMD EPYC).", "r²SCAN+U single point, 10 runs (20 atoms): from 15 s (24 k-points, light settings) to 64 s (36 k-points, spin-polarised) on 4 vCPUs (Intel Xeon), summing to 6.4 min.", "r²SCAN+U single point, 10 runs (spin-polarised): from 8 s (40 atoms, 12 k-points, light settings) to 38 s (20 atoms, 150 k-points) on 16 vCPUs, summing to 3.2 min.", "r²SCAN+U search for the lowest filling of the orbitals, 2 runs (20 atoms, 12 k-points, spin-polarised, light settings): 33 s to 8.5 min each on 4 vCPUs (Intel Xeon).", "r²SCAN+U relaxation (20 atoms, 36 k-points, spin-polarised, 12 steps): 67 s on 16 vCPUs (Intel Xeon).", "r²SCAN+U single point with band energies, 3 runs (20 atoms, 160 k-points, spin-polarised): from 13 s (bands at 10 k-points) to 30 s (bands at 160 k-points) on 16 vCPUs (AMD EPYC), summing to 58 s.", "Together these used 2.5 vCPU-hours."]}}